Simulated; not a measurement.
{"formula": "Rb2TlNbCl6", "space_group": "I4/m", "property": "refractive index and optical absorption", "method": {"name": "r²SCAN+rVV10 by independent particles, moved to HSE06's gap, without excitons, local fields, phonons or spin–orbit coupling", "program": "dft", "known_error": "We have no test on magnets, and in our tests on 54 other crystals with direct gaps over 1.2 eV, it missed the refractive index measured below the gap by 3% on average."}, "notes": ["Spin–orbit coupling, which is left out, may change the gap and this spectrum.", "The onsets share the error of HSE06's gap. In our one test on a magnet of a 4d or 5d metal HSE06's gap was about 2 eV wider than the measured one, and in 44 magnetic insulators of 3d metals it missed by 0.7 eV on average.", "The remaining notes are on the crystal's structure and ground state.", "Without a U, the gap in r²SCAN+rVV10 of a compound with moments on an open d shell can be several times too narrow.", "r²SCAN+rVV10 can choose the wrong magnetic order, or give one to a crystal that really has none."], "caution": "Some of these results are doubtful; see the notes after them.", "values": {"refractive_index_at_long_wavelengths": 1.8, "electronic_permittivity": 3.25, "refractive_index_at_589_nm": 1.83, "refractive_index_at_589_nm_by_polarisation": {"across c": 1.84, "along c": 1.79}, "birefringence_at_long_wavelengths": 0.016, "birefringence_at_589_nm": 0.062, "abbe_number": null, "onset_of_direct_absorption_at_1_per_μm_eV": 3.39, "onset_above_band_gap_eV": 1.64, "onset_of_direct_absorption_at_10_per_μm_eV": 4.07, "direct_absorption_at_589_nm_per_μm": 0.0078, "efficiency_of_an_ideal_solar_cell_0.5_μm_thick_by_direct_absorption_percent": 6.2}, "structure": {"cell": {"a": 7.414, "c": 11.221}, "sites": [["Rb", "4d", 0, 0.5, 0.25], ["Tl", "2a", 0, 0, 0], ["Nb", "2b", 0, 0, 0.5], ["Cl", "4e", 0, 0, 0.2732], ["Cl", "8h", 0.1982, 0.3591, 0]], "relaxed_in": "r²SCAN+rVV10", "starting_structure": "a calculated one from the Open Quantum Materials Database"}, "ground_state": {"method": "r²SCAN+rVV10", "program": "dft", "energy_above_hull_meV_per_atom": 59, "magnetic_order": "antiferromagnetic", "kind_of_order_is_decided_in_this_method": false}, "notes_on_the_results": {"notes": ["Every transition is moved up by 1.15 eV, which makes the least direct gap 1.75 eV, as in HSE06. That is also its band gap.", "The transition across r²SCAN+rVV10's least direct gap is forbidden or nearly so: its Kane energy 2|p|²/m is under 0.01 eV. No transition at that point up to 3.0 eV higher has a mean Kane energy of 1 eV.", "Direct absorption that is under 1 per μm, but can still matter in a thick piece, begins at the least direct gap of 1.75 eV.", "Some polarisation reaches 1 per μm at 1.77 eV, but from 2.02 to 3.38 eV none does, and only at 3.39 eV do they all. By axis, it is first reached at 3.39 eV across c and 1.78 eV along c. In between, the strongest absorption falls back to 0.00 per μm, at 2.22 eV.", "Up to 9 eV, the mean ε₂, smoothed by 0.1 eV, has 5 peaks, of which the lowest in energy and the most prominent are 1.2 at 4.2 eV, 2.8 at 6.0 eV, 4.1 at 7.0 eV and 3.3 at 8.2 eV.", "Light of 589 nm lies above the direct gap, so the index there is the real part of a complex one, which we haven't tested and which can change fast with the wavelength. The mean index rises by 0.0386 from 656 to 486 nm, for an Abbe number of 21.5, which doesn't count, since the crystal absorbs at or near those wavelengths.", "Sunlight (AM1.5G) offers 21.1 mA/cm² above the band gap of 1.75 eV, of which a film 500 nm thick on a mirror, with no reflection at its front, absorbs 4.8. With only the radiative loss of a perfect absorber with that gap, a film's efficiency would be 6.2%. That is as uncertain as the absorption near the edge.", "The shift exceeds the gap that it corrects, so the strength of the absorption near the edge is uncertain. Where that absorption is strong, the index is uncertain too, even at long wavelengths. In a magnet one shift for all transitions is crude, and those within an ion's own shell, which colour many such crystals, are missing. With Tl, spin–orbit coupling could lower the edge by anything from almost nothing to about 1.2 eV, and no value from this spectrum is corrected for that. If p, d or f levels of Tl form a band edge, spin–orbit coupling mixes them, which can brighten a weak or forbidden transition, though not one that parity forbids, and can shrink the spread between polarisations.", "The order of its spins splits polarisations that the given structure makes alike, so the spread of the onsets is unsure, and the birefringence may owe something to that order.", "A weaker band lies below the main absorption, and the onset at 1 per μm may be either's.", "The remaining notes are on the crystal's structure and ground state.", "The magnetic order is undecided, since the lowest states are too close to rank with confidence. The spins lie 7.4 Å or more apart and hardly couple, so they would be paramagnetic at all but the lowest temperatures.", "The gap depends on the order: in r²SCAN+rVV10 and on the same k-points, another state, with a net moment of 2.0 μB per formula unit, has a gap that is 0.06 eV narrower."]}, "run_times": {"this_property": ["HSE06 single point with band energies (20 atoms, 12 k-points, bands at 6 k-points, spin-polarised): 32 s on 32 vCPUs (AMD EPYC).", "r²SCAN+rVV10 single point with independent-particle optics (20 atoms, 64 k-points, 204 bands, k·p interpolation between the k-points, spin-polarised): 6.9 min on 16 vCPUs (Intel Xeon).", "r²SCAN+rVV10 single point with independent-particle optics (20 atoms, 64 k-points, 1 k-point for the optics, 42 empty bands, spin-polarised): 81 s on 16 vCPUs (Intel Xeon).", "Together these used 2.5 vCPU-hours."]}}